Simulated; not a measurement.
{"material": "monolayer MoSSe (S side down) on NbSe₂", "family": "contacts to monolayer semiconductors", "design": {"channel": "S-down-MoSSe", "contact": "NbSe2", "face": null}, "system": "monolayer MoSSe (S side down) on NbSe₂", "channel": "MoSSe (S side down)", "contact": "NbSe₂", "contact_structure": "2H", "contact_face": "(0001)", "method": "One unstrained sheet on a slab of the contact, relaxed in r²SCAN+rVV10 by our DFT code, with 0.1 eV of Gaussian smearing, from a structure that the learned potential PET-MAD had chosen and relaxed. The free sheet's HSE06 band edges, with spin–orbit shifts from r²SCAN in VASP, are placed by the electrostatic potential at the sheet's innermost atoms. The values are the cells' weighted mean.", "check_against_measurements": {"summary": "Against published spectra of 18 monolayers on clean conductors (such as those of Bruix et al.), hole barriers were 0.20 eV off (root mean square, and 0.64 at worst), and the change from one channel to another 0.13 eV off, while three monolayer transistors' electron barriers (Xing et al. and Liu et al.) were 0.16 to 0.63 eV under the calculated ones. The change from one contact to another is much less sure: in those spectra it was 0.23 eV off, no better than predicting no change (0.20), and in devices, mostly of thicker flakes that were calculated as one sheet, it was 0.34 eV off against 0.42, a gain that rests on one laboratory's series, with only 5 of 14 large calculated changes measured at half their size or more. One more measured contact gave no result, as its relaxation didn't settle. A later comparison, with one spectrum each of MoSSe, WSSe, PtTe₂, phosphorene, arsenene and PbI₂ (such as that of Sakano et al.), was worse: their hole barriers were 0.38 eV off (0.73 for phosphorene), and a change of channel 0.41 eV, against 0.73 for predicting none. Beyond those, only the dichalcogenides of Mo and W, PtSe₂, InSe and GaSe were compared. The other properties, the metallic compounds and most of the other contacts weren't.", "properties": {"electron barrier": {"bar": "missed, with an error of 0.23 eV in a change of contact in spectra, against 0.20 for predicting no change, though it met the bar in devices and, over all the spectra, for a change of channel", "least_change_taken_as_resolved": "0.45 eV"}, "hole barrier": {"bar": "missed, with an error of 0.23 eV in a change of contact in spectra, against 0.20 for predicting no change, though it met the bar in devices and, over all the spectra, for a change of channel", "least_change_taken_as_resolved": "0.45 eV"}}, "failed": {"a barrier's change between two contacts, against spectra": "an error in a change of 0.23 eV, against a bar of 0.40 and 0.20 for predicting no change, though it beat that against devices"}}, "limits": "This is an ideal, clean and static contact to an undoped sheet, unlike a metal that is evaporated straight onto one. The free sheet's edges are moved rigidly, which leaves out the contact's screening of the gap and the mixing of their states. Barriers read from transistors can be far lower. Only pure Fe, Co and Ni have spin, and no charge density wave is looked for, though a contact's free top layer can relax into one. The sheet can shift one thin slab's work function by up to about 0.3 eV.", "notes": ["its edges are moved with the potential at its middle, so once carriers enter a band that lies on one side, the barriers can be off by about 0.3 eV"], "definitions": "The electron barrier is the sheet's conduction edge less the Fermi level, and the hole barrier the Fermi level less its valence edge. The spacing is between the two facing planes of atoms. The work of separation parts the two without letting either relax.", "free_sheet": {"structure": "Janus 2H", "lattice_A": [3.237, 3.237], "ionisation_energy_eV": 6.376, "electron_affinity_eV": 4.429}, "values": {"electron_barrier_eV": 1.133, "hole_barrier_eV": 0.815, "work_function_of_slab_underside_eV": 5.757, "vacuum_level_change_on_adding_sheet_eV": -0.927, "rigid_work_of_separation_J_per_m2": 0.305, "spacing_between_outer_planes_A": 3.314}, "cells": [{"contact_thickness": "2 layers", "contact_strains": [0.0375, -0.0395], "area_A2": 145.16, "weight": 1, "values": {"electron_barrier_eV": 1.133, "hole_barrier_eV": 0.815, "work_function_of_slab_underside_eV": 5.757, "vacuum_level_change_on_adding_sheet_eV": -0.927, "rigid_work_of_separation_J_per_m2": 0.305, "spacing_between_outer_planes_A": 3.314}, "largest_force_eV_per_A": 0.024, "structure_from_learned_potential": {"cell_A": [[-3.237, 11.212, 0.0], [-12.947, 0.0, 0.0], [0.0, 0.0, 30.383]], "symbols": ["Mo", "S", "Se", "Mo", "S", "Se", "Mo", "S", "Se", "Mo", "S", "Se", "Mo", "S", "Se", "Mo", "S", "Se", "Mo", "S", "Se", "Mo", "S", "Se", "Mo", "S", "Se", "Mo", "S", "Se", "Mo", "S", "Se", "Mo", "S", "Se", "Mo", "S", "Se", "Mo", "S", "Se", "Mo", "S", "Se", "Mo", "S", "Se", "Se", "Se", "Se", "Se", "Se", "Se", "Se", "Se", "Se", "Se", "Se", "Se", "Se", "Se", "Nb", "Nb", "Nb", "Nb", "Nb", "Nb", "Nb", "Nb", "Nb", "Nb", "Nb", "Nb", "Nb", "Nb", "Se", "Se", "Se", "Se", "Se", "Se", "Se", "Se", "Se", "Se", "Se", "Se", "Se", "Se", "Se", "Se", "Se", "Se", "Se", "Se", "Se", "Se", "Se", "Se", "Se", "Se", "Se", "Se", "Nb", "Nb", "Nb", "Nb", "Nb", "Nb", "Nb", "Nb", "Nb", "Nb", "Nb", "Nb", "Nb", "Nb", "Se", "Se", "Se", "Se", "Se", "Se", "Se", "Se", "Se", "Se", "Se", "Se", "Se", "Se"], "positions_A": [[-12.922, 9.611, 21.696], [-12.922, 11.477, 20.175], [-12.913, 11.482, 23.38], [-14.532, 12.42, 21.703], [-14.523, 14.284, 20.17], [-14.528, 14.296, 23.376], [-16.147, 15.226, 21.689], [-16.152, 17.093, 20.154], [-16.153, 17.095, 23.367], [-17.776, 18.026, 21.685], [-17.784, 19.9, 20.168], [-17.777, 19.89, 23.376], [-9.684, 9.615, 21.683], [-9.682, 11.482, 20.156], [-9.677, 11.484, 23.367], [-11.298, 12.414, 21.691], [-11.295, 14.277, 20.157], [-11.29, 14.289, 23.367], [-12.909, 15.222, 21.688], [-12.913, 17.089, 20.151], [-12.912, 17.094, 23.364], [-14.534, 18.024, 21.683], [-14.544, 19.893, 20.157], [-14.534, 19.89, 23.37], [-6.448, 9.625, 21.687], [-6.436, 11.498, 20.16], [-6.447, 11.492, 23.371], [-8.062, 12.422, 21.682], [-8.057, 14.289, 20.147], [-8.06, 14.293, 23.36], [-9.678, 15.222, 21.677], [-9.681, 17.095, 20.147], [-9.681, 17.092, 23.359], [-11.299, 18.029, 21.677], [-11.3, 19.904, 20.152], [-11.301, 19.895, 23.365], [-3.213, 9.621, 21.698], [-3.202, 11.494, 20.18], [-3.21, 11.491, 23.383], [-4.824, 12.429, 21.695], [-4.812, 14.296, 20.158], [-4.825, 14.3, 23.37], [-6.442, 15.227, 21.678], [-6.447, 17.099, 20.15], [-6.448, 17.094, 23.362], [-8.066, 18.031, 21.68], [-8.067, 19.911, 20.163], [-8.071, 19.895, 23.371], [-0.073, 0.013, 16.761], [-2.621, 2.41, 16.79], [-6.09, 1.626, 16.796], [-9.558, 0.835, 16.769], [-1.685, 5.625, 16.787], [-5.156, 4.825, 16.799], [-8.642, 4.034, 16.786], [-12.11, 3.223, 16.772], [-4.218, 8.021, 16.779], [-7.704, 7.222, 16.793], [-11.175, 6.431, 16.784], [-6.776, 10.415, 16.79], [-10.244, 9.634, 16.789], [-13.701, 8.837, 16.77], [-0.651, 1.907, 15.111], [-3.185, 4.305, 15.134], [-6.655, 3.514, 15.137], [-10.126, 2.72, 15.111], [-2.251, 7.508, 15.117], [-5.729, 6.708, 15.131], [-9.198, 5.918, 15.122], [-12.665, 5.114, 15.115], [-4.807, 9.904, 15.115], [-8.271, 9.109, 15.127], [-11.729, 8.316, 15.116], [-4.116, 1.098, 15.134], [-7.572, 0.307, 15.126], [-14.276, 10.718, 15.105], [-0.082, 0.017, 13.45], [-2.634, 2.42, 13.463], [-6.088, 1.628, 13.468], [-9.55, 0.828, 13.452], [-1.7, 5.619, 13.458], [-5.163, 4.823, 13.47], [-8.627, 4.032, 13.459], [-12.107, 3.226, 13.449], [-4.238, 8.019, 13.457], [-7.703, 7.228, 13.462], [-11.172, 6.429, 13.453], [-6.787, 10.43, 13.461], [-10.243, 9.636, 13.458], [-13.711, 8.828, 13.449], [-2.004, 0.534, 10.33], [-4.547, 2.936, 10.33], [-8.015, 2.136, 10.33], [-11.482, 1.335, 10.33], [-3.622, 6.14, 10.33], [-7.09, 5.339, 10.33], [-10.558, 4.538, 10.33], [-14.026, 3.737, 10.33], [-6.165, 8.543, 10.33], [-9.633, 7.742, 10.33], [-13.101, 6.941, 10.33], [-8.708, 10.945, 10.33], [-12.176, 10.144, 10.33], [-15.644, 9.343, 10.33], [-0.539, 1.869, 8.672], [-3.082, 4.271, 8.672], [-6.55, 3.47, 8.672], [-10.018, 2.67, 8.672], [-2.158, 7.475, 8.672], [-5.626, 6.674, 8.672], [-9.094, 5.873, 8.672], [-12.561, 5.072, 8.672], [-4.701, 9.877, 8.672], [-8.169, 9.076, 8.672], [-11.636, 8.276, 8.672], [-4.007, 1.068, 8.672], [-7.475, 0.267, 8.672], [-14.18, 10.678, 8.672], [-2.004, 0.534, 7.0], [-4.547, 2.936, 7.0], [-8.015, 2.136, 7.0], [-11.482, 1.335, 7.0], [-3.622, 6.14, 7.0], [-7.09, 5.339, 7.0], [-10.558, 4.538, 7.0], [-14.026, 3.737, 7.0], [-6.165, 8.543, 7.0], [-9.633, 7.742, 7.0], [-13.101, 6.941, 7.0], [-8.708, 10.945, 7.0], [-12.176, 10.144, 7.0], [-15.644, 9.343, 7.0]]}, "structure_after_dft": {"cell_A": [[-3.237, 11.212, 0.0], [-12.947, 0.0, 0.0], [0.0, 0.0, 30.383]], "symbols": ["Mo", "S", "Se", "Mo", "S", "Se", "Mo", "S", "Se", "Mo", "S", "Se", "Mo", "S", "Se", "Mo", "S", "Se", "Mo", "S", "Se", "Mo", "S", "Se", "Mo", "S", "Se", "Mo", "S", "Se", "Mo", "S", "Se", "Mo", "S", "Se", "Mo", "S", "Se", "Mo", "S", "Se", "Mo", "S", "Se", "Mo", "S", "Se", "Se", "Se", "Se", "Se", "Se", "Se", "Se", "Se", "Se", "Se", "Se", "Se", "Se", "Se", "Nb", "Nb", "Nb", "Nb", "Nb", "Nb", "Nb", "Nb", "Nb", "Nb", "Nb", "Nb", "Nb", "Nb", "Se", "Se", "Se", "Se", "Se", "Se", "Se", "Se", "Se", "Se", "Se", "Se", "Se", "Se", "Se", "Se", "Se", "Se", "Se", "Se", "Se", "Se", "Se", "Se", "Se", "Se", "Se", "Se", "Nb", "Nb", "Nb", "Nb", "Nb", "Nb", "Nb", "Nb", "Nb", "Nb", "Nb", "Nb", "Nb", "Nb", "Se", "Se", "Se", "Se", "Se", "Se", "Se", "Se", "Se", "Se", "Se", "Se", "Se", "Se"], "positions_A": [[-12.922, 9.611, 21.632], [-12.922, 11.475, 20.119], [-12.909, 11.483, 23.324], [-14.53, 12.421, 21.64], [-14.521, 14.282, 20.108], [-14.524, 14.299, 23.317], [-16.144, 15.227, 21.62], [-16.15, 17.093, 20.09], [-16.151, 17.095, 23.307], [-17.774, 18.026, 21.616], [-17.785, 19.9, 20.112], [-17.777, 19.887, 23.321], [-9.686, 9.619, 21.617], [-9.683, 11.482, 20.092], [-9.676, 11.487, 23.308], [-11.296, 12.417, 21.622], [-11.296, 14.278, 20.091], [-11.287, 14.293, 23.303], [-12.907, 15.225, 21.616], [-12.914, 17.093, 20.085], [-12.91, 17.096, 23.302], [-14.533, 18.026, 21.614], [-14.546, 19.894, 20.096], [-14.533, 19.889, 23.312], [-6.449, 9.63, 21.623], [-6.434, 11.5, 20.102], [-6.449, 11.498, 23.313], [-8.063, 12.426, 21.612], [-8.057, 14.289, 20.078], [-8.06, 14.297, 23.295], [-9.676, 15.226, 21.601], [-9.682, 17.101, 20.081], [-9.681, 17.094, 23.295], [-11.298, 18.033, 21.607], [-11.302, 19.91, 20.091], [-11.303, 19.897, 23.306], [-3.212, 9.624, 21.637], [-3.2, 11.493, 20.123], [-3.209, 11.493, 23.33], [-4.821, 12.43, 21.629], [-4.809, 14.293, 20.095], [-4.825, 14.304, 23.309], [-6.441, 15.228, 21.605], [-6.447, 17.101, 20.086], [-6.449, 17.093, 23.3], [-8.066, 18.034, 21.61], [-8.068, 19.917, 20.107], [-8.073, 19.896, 23.315], [-0.108, 0.058, 16.699], [-2.674, 2.472, 16.779], [-6.156, 1.694, 16.757], [-9.59, 0.908, 16.784], [-1.71, 5.69, 16.854], [-5.171, 4.882, 16.785], [-8.713, 4.106, 16.783], [-12.149, 3.297, 16.771], [-4.231, 8.061, 16.789], [-7.711, 7.274, 16.846], [-11.206, 6.485, 16.744], [-6.814, 10.475, 16.798], [-10.23, 9.676, 16.798], [-13.724, 8.876, 16.779], [-0.695, 2.014, 15.107], [-3.144, 4.432, 15.136], [-6.725, 3.643, 15.142], [-10.176, 2.76, 15.108], [-2.275, 7.515, 15.118], [-5.79, 6.808, 15.13], [-9.167, 6.042, 15.118], [-12.775, 5.185, 15.111], [-4.89, 9.882, 15.109], [-8.24, 9.102, 15.117], [-11.754, 8.436, 15.11], [-4.143, 1.121, 15.132], [-7.676, 0.284, 15.125], [-14.221, 10.735, 15.102], [-0.112, 0.065, 13.497], [-2.684, 2.482, 13.477], [-6.15, 1.697, 13.516], [-9.578, 0.901, 13.433], [-1.729, 5.683, 13.396], [-5.175, 4.876, 13.494], [-8.686, 4.096, 13.464], [-12.137, 3.295, 13.447], [-4.245, 8.058, 13.443], [-7.701, 7.274, 13.403], [-11.199, 6.48, 13.49], [-6.82, 10.494, 13.442], [-10.23, 9.681, 13.442], [-13.736, 8.866, 13.437], [-2.004, 0.534, 10.411], [-4.547, 2.936, 10.411], [-8.015, 2.136, 10.411], [-11.482, 1.335, 10.411], [-3.622, 6.14, 10.411], [-7.09, 5.339, 10.411], [-10.558, 4.538, 10.411], [-14.026, 3.737, 10.411], [-6.165, 8.543, 10.411], [-9.633, 7.742, 10.411], [-13.101, 6.941, 10.411], [-8.708, 10.945, 10.411], [-12.176, 10.144, 10.411], [-15.644, 9.343, 10.411], [-0.539, 1.869, 8.753], [-3.082, 4.271, 8.753], [-6.55, 3.47, 8.753], [-10.018, 2.67, 8.753], [-2.158, 7.475, 8.753], [-5.626, 6.674, 8.753], [-9.094, 5.873, 8.753], [-12.561, 5.072, 8.753], [-4.701, 9.877, 8.753], [-8.169, 9.076, 8.753], [-11.636, 8.276, 8.753], [-4.007, 1.068, 8.753], [-7.475, 0.267, 8.753], [-14.18, 10.678, 8.753], [-2.004, 0.534, 7.078], [-4.547, 2.936, 7.078], [-8.015, 2.136, 7.078], [-11.482, 1.335, 7.078], [-3.622, 6.14, 7.078], [-7.09, 5.339, 7.078], [-10.558, 4.538, 7.078], [-14.026, 3.737, 7.078], [-6.165, 8.543, 7.078], [-9.633, 7.742, 7.078], [-13.101, 6.941, 7.078], [-8.708, 10.945, 7.078], [-12.176, 10.144, 7.078], [-15.644, 9.343, 7.078]]}}], "notes_on_the_results": {"notes": ["the contact's top layer has distorted, by up to 0.11 Å, as in a charge density wave that fits this cell or by the sheet's pull, while the slab's bottom was held flat, so the barriers and the step in the vacuum level include any change that this makes in the contact", "the sheet is polar, so its ionisation energy and affinity are those of the side that faces the contact; on the free sheet's far side the vacuum level differs from that side's by −0.74 eV, in r²SCAN"]}, "run_times": ["starting structure from the learned potential PET-MAD (132 atoms): 51 s on 16 vCPUs (AMD EPYC).", "r²SCAN+rVV10 relaxation in our DFT code (132 atoms): 3,225 s on 60 vCPUs (AMD EPYC).", "r²SCAN+rVV10 single point in our DFT code (132 atoms): 216 s on 60 vCPUs (AMD EPYC).", "r²SCAN+rVV10 single points on the whole and its two parts in our DFT code (132 atoms): 256 s on 60 vCPUs (AMD EPYC)."]}